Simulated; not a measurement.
{"material": "amorphous Mg₇₀Cu₃₀", "nominal_atomic_percent": {"Cu": 30.0, "Mg": 70.0}, "how_its_cells_were_made": "The learned potential PET-MAD-S 1.6 cooled 6 melts of about 100 atoms (starting temperature 1300 to 1400 K) at 14 to 15 K/ps, with its pressure corrected to DFT's, to 45% of their starting temperature, and then to 300 K in a few ps. VASP, in r²SCAN at one k-point, without spin, then relaxed each glass's atoms and volume at 0 K. So fast a quench leaves more disorder than a real glass has, and the composition may really crystallise or unmix.", "cells": 6, "density": {"method": "The volume that VASP's r²SCAN gave after the learned potential's quench.", "known_error": "Against 31 measured amorphous metals it was 3% high on average, and its root-mean-square error in a change was 9%.", "g_per_cm3": 3.24}, "resistivity": {"method": "Calculated by the Kubo–Greenwood formula, in r²SCAN without spin, by our plane-wave PAW DFT code, at 500 eV on a shifted 3×3×3 mesh. The formula's delta function is broadened to a half-width of 0.1 eV at 1/e of its height. The cells' conductivities are averaged over the axes and then over the cells. The structure is VASP's relaxed one, with no thermal motion, so the temperature enters only by the Fermi function. Spin–orbit coupling, localisation beyond the cell, and a real sample's impurities, voids and surfaces are left out.", "known_error": "It narrowly missed our bar on 93 measured amorphous metals with under 40% of Mn, Fe and Co. It was about 10% low on average, and the root-mean-square error of the logarithm was 26% (32% among films), against 53% for one constant. By a split made afterwards, the 71 that are based on transition metals give 21% against 28%, with 83% of clearly different pairs in the right order, where our bar is 85%. All ten that measure over 300 µΩ cm came out at 0.4 to 0.7 of that. Only one of the 93 held nitrogen, and none was a boride or phosphide of an early transition metal.", "numerical_tests": "In tests on other cells, a 4×4×4 mesh moved seven resistivities by −2 to +7%. In PBEsol, 200 atoms moved three glasses' by about 1%, and raised a better conductor's by 19%. Our own sum on VASP's matrix elements agreed within 3% in three cells, in r²SCAN and PBEsol.", "cautions": ["Some of these results are doubtful; see the notes after them."], "at_300_k_microohm_cm": 62.8, "its_standard_error_over_the_cells": 4.0, "by_cell_microohm_cm": {"1": 79.1, "2": 59.9, "3": 54.5, "4": 56.6, "5": 75.1, "6": 58.9}, "at_other_broadenings_microohm_cm": {"0.05 eV": 77.2, "0.2 eV": 64.9, "0.4 eV": 73.9}, "notes_on_the_results": {"cautions": ["In cells 1, 2, 3, 4, 5 and 6, the program found no broadening at which the conductivity is level at 300 K.", "Halving or doubling the broadening changes it by over a fifth, so it isn't converged.", "Among the 16 checked alloys that were calculated at under 100 µΩ cm, one constant did nearly as well as this method (27% against 24%), and so good a conductor can need a larger cell."]}}, "thermal_conductivity": {"method": "The electrons' part is from the same Kubo–Greenwood sums, in r²SCAN without spin, by our plane-wave PAW DFT code. The vibrations' part is by the harmonic theory of Allen and Feldman, in r²SCAN without spin, by our plane-wave PAW DFT code. That relaxed the atoms of cells 1 and 2 again, and found the force constants by perturbation theory, at 500 eV and Γ with the levels smeared by 0.2 eV. They were interpolated to 4×4×4 wavevectors, and the theory's delta function was given a standard deviation of 0.59 meV. The structure is frozen at every temperature. Anharmonicity and the long free paths of sound waves are left out.", "known_error": "It failed our check on 17 totals from laboratories, with a root-mean-square error of the logarithm of 44%, against 42% for a guess from one resistivity for all. Without one paper's three Fe–Sn films, whose values are indirect, those are 27 and 39%. By a split made afterwards, the seven non-magnetic ones, all bulk glasses of Zr or Pd, give 9 and 15%, but are too few to judge by. The electrons' part has the resistivity's error. In five non-magnetic glasses the vibrations' part was 0.4 to 0.8 of what the measured total leaves after the Wiedemann–Franz law. Only room temperature was compared.", "total_at_300_k_w_per_m_k": 11.4, "electrons_part_at_300_k_w_per_m_k": 10.8, "their_lorenz_number_v2_per_k2": 2.25e-08, "vibrations_part_at_300_k_w_per_m_k": 0.6, "total_by_temperature_w_per_m_k": {"100 K": 4.38, "150 K": 6.27, "200 K": 8.01, "250 K": 9.69, "300 K": 11.4, "400 K": 14.9, "500 K": 18.9, "600 K": 23.3}}, "thermopower": {"method": "The same Kubo–Greenwood sums, in r²SCAN without spin, by our plane-wave PAW DFT code.", "known_error": "It isn't converged in the mesh or the broadening, and halving or doubling that flipped its sign in about a third of 270 alloys. In three papers' nine glasses, eight of them based on Ca or Ga, its sign was right, and its root-mean-square error was 4 µV/K, against 6 for guessing zero. It didn't follow their changes with composition.", "at_300_k_microvolt_per_k": 3.6, "its_standard_error_over_the_cells": 4.0, "at_other_broadenings_microvolt_per_k": {"0.05 eV": 3.4, "0.2 eV": 3.1}}, "density_of_states": {"method": "Our sums over the same levels, in r²SCAN without spin, by our plane-wave PAW DFT code, each broadened by exp(−x²/s²) with s = 0.15 eV, and counting both spins.", "known_error": "It wasn't checked against measurements. A measured Sommerfeld coefficient is larger than the bare one, by the electrons' coupling to vibrations and spins.", "at_the_fermi_level_per_ev_and_atom": 0.28, "bare_sommerfeld_coefficient_mj_per_k2_and_mole_of_atoms": 0.65, "by_depth_below_the_fermi_level_per_ev_and_atom": {"0.5 eV": 0.4, "1 eV": 0.38, "1.5 eV": 0.35, "2 eV": 0.44, "2.5 eV": 1.05, "3 eV": 2.0, "3.5 eV": 2.07, "4 eV": 1.14, "4.5 eV": 0.39, "5 eV": 0.24, "5.5 eV": 0.18, "6 eV": 0.15, "6.5 eV": 0.14, "7 eV": 0.12, "7.5 eV": 0.09, "8 eV": 0.06}}, "thermodynamics": {"method": "Our harmonic sums over the modes of cells 1 and 2, in r²SCAN without spin, by our plane-wave PAW DFT code, at constant volume and with no part for electrons or spins.", "known_error": "They weren't checked against measurements. They leave out anharmonicity, expansion, the glass transition and the configurational entropy.", "heat_capacity_j_per_g_k": {"100 K": 0.41, "150 K": 0.531, "200 K": 0.592, "250 K": 0.624, "300 K": 0.643, "400 K": 0.664, "500 K": 0.673, "600 K": 0.679}, "vibrational_entropy_at_300_k_j_per_k_and_mole_of_atoms": 32.4, "zero_point_energy_mev_per_atom": 33.6}, "run_times": ["r²SCAN ground state and Kubo–Greenwood sums in our DFT code, 6 runs (100 atoms): 184 to 221 s each on 16 vCPUs (AMD EPYC).", "r²SCAN relaxation, perturbation theory and Allen–Feldman sums in our DFT code, 2 runs (100 atoms): 758 to 761 s each on 16 vCPUs (AMD EPYC)."]}